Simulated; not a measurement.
{"material": "A free film of tetragonal (P4₂/nmc) HfO2 with (001) faces, 5 layers of cations thick, at its crystal's own lattice, bare", "series": ["A free film of tetragonal (P4₂/nmc) HfO2 with (001) faces, at its crystal's own lattice, bare. What changes is the thickness.", "A free film of HfO2 with faces that come from the fluorite cube's {100}, 5 layers of cations thick, at its crystal's own lattice, bare. What changes is the phase and its face.", "A free film of a compound in the phase tetragonal (P4₂/nmc) with (001) faces, 5 layers of cations thick, at its crystal's own lattice, bare. What changes is the compound."], "method": "Plane-wave PAW DFT in VASP 6.6.1, with static nuclei and a 600 eV cutoff, on a neutral periodic film of Hf10O20 with 14 Å of vacuum and a dipole correction. It was cut from the crystal's r²SCAN+rVV10 structure (indexed on a cell of 3.565, 3.565 and 5.157 Å at 90.0°, 90.0° and 90.0°), with a face of 5.042 × 5.042 Å at 90.0°. Energies are on a 2×2 k-mesh that is shifted off Γ. Levels are on a 2×2 one with Γ, which can miss a band's edge, and so are HSE06's energies, as differences from r²SCAN+rVV10's. One-shot HSE06 is HSE06's energy and levels on r²SCAN+rVV10's orbitals, without self-consistency. There is no vibrational energy, substrate or electrode. The learned potential PET-MAD, with an electrostatic term of ours, relaxed 153 arrangements of a face on 1 cut between the layers of cations, with the inside held, and then 14 whole films. It also relaxed 3 starts made from the forms that like films take at another thickness or strain, in a smaller cell or in a like compound. With steps from PET-MAD, r²SCAN+rVV10 relaxed 3 structures, and this is the lowest that keeps the phase. The others ended +0.00 and -0.42 eV from it. No larger cell was searched, and no other phase unless this film or a like one fell into it. Every atom was free, with no symmetry. The other functionals' values are single points on that structure and on its crystal's. By our own marks, a film keeps its phase if at most a twentieth of its middle layers' bonds break, as few are new, and as vectors they lie within 0.3 Å of the crystal's on average, and keep 40% of the differences between their lengths. A bond that moves by over 1.2 Å counts as broken.", "known_errors": ["r²SCAN+rVV10's bare surface energies, as means over Wulff shapes, against 17 measured on oxides, nearly all by calorimetry on powders: 28% off on average (our mark is 25%), and 7 are too large in size; the changes between them are 79% off (mark 50%), and 37 of 49 go the right way. This missed our marks. The measurements disagree too: monoclinic ZrO2 has 3.45 J/m² by its heat of solution (Radha et al., 2009), and 1.93 by that of adsorbing water (Drazin and Castro, 2015).", "r²SCAN+rVV10's shifts of the outer atoms, against 18 from diffraction on TiO2, Al2O3, MgO and ZnO: 64% off on average (our mark is 40%), and 12 are too large in size; 16 of 18 have the right sign. This missed our marks.", "The crystals' ionisation energies in HSE06, one-shot or self-consistent, against 9 from photoemission on oxides and GaN: 7% off on average (our mark is 10%), and 3 are too large in size; the changes between them are 71% off (mark 50%), and 24 of 27 go the right way. This missed our marks.", "A search with twice the effort, from another seed, found a lower form, by over 0.02 J/m², in 0 of 40 bare films that keep their phase. The largest gain was 0.00 J/m², or 0% of their mean surface energy.", "The records give the forms so found, but a film with no such start may have missed as much.", "In PBEsol, Quantum ESPRESSO's energies for each area differ from VASP's by 1.1% on average, in 82 of our bare films.", "On average over the 348 of our bare HfO2 films that had both, one-shot HSE06 differs from self-consistent HSE06 by 0.3% in the energy for each area, +0.05 eV (+0.6%) in the ionisation energy and +0.13 eV (+2.5%) in the gap.", "Another code, our DFT code, with its own PAW files, puts the polar, antipolar and tetragonal crystals' r²SCAN+rVV10 energies over the monoclinic's within 2.1 meV per cation of VASP's, and within 3.5%."], "doubts": ["Some of these results are doubtful; see the notes after them."], "thickness_at_the_crystal's_density_nm": 1.29, "r²SCAN+rVV10_phase": "Of the 32 bonds that its middle has as cut, it has broken 0, and it has made 0 new. As vectors they lie 0.06 Å from the crystal's, and have 124% of the differences between their lengths. The coordination there is 6.1. So it keeps its phase. It is only metastable, as another film that was found lies 0.42 eV a cell (42 meV per cation) lower in r²SCAN+rVV10, at the same lattice. Of the 32 bonds that that one's middle has as cut, it has broken 4, and it has made 0 new. As vectors they lie 0.51 Å from the crystal's, and have 162% of the differences between their lengths. The coordination there is 6.4. So it has left its phase, as it was cut. Of the compound's crystals that we calculated, each turned and strained to fit, the nearest to its middle is monoclinic (P2₁/c), with the atoms a root-mean-square 0.21 Å off, and the next is non-polar orthorhombic (Pbcn), at 0.32 Å. That is no close fit.", "energies": {"about": "The film's energy over that of its crystal, for the area of its two faces, so it's their mean.", "surface_energy_J_per_m2": {"r²SCAN+rVV10": 1.765, "r²SCAN": 1.48, "PBEsol": 1.437, "LDA": 1.74, "one-shot HSE06": 1.332, "HSE06": 1.328, "spread_as_percent_of_the_main_value": 25}, "the_compound's_usual_phase": "monoclinic (P2₁/c)", "the_film's_energy_over_that_phase's_crystal_meV_per_cation": {"r²SCAN+rVV10": 688.0, "r²SCAN": 617.2, "PBEsol": 590.9, "LDA": 666.7, "one-shot HSE06": 578.1, "HSE06": 576.1}, "its_own_crystal's_part_of_that_meV_per_cation": {"r²SCAN+rVV10": 127.8, "r²SCAN": 147.5, "PBEsol": 134.8, "LDA": 114.6, "one-shot HSE06": 155.5, "HSE06": 154.7}}, "r²SCAN+rVV10_stress": {"about": "The film's stress beyond its crystal's, as the mean of its two faces. It's positive where a face would shrink, and x is along the cell's first axis.", "surface_stress_N_per_m": {"xx": 2.26, "yy": 2.26, "xy": 0.03}}, "levels_eV": {"the_top's_vacuum_over_the_bottom's": {"r²SCAN+rVV10": 0.01, "r²SCAN": 0.01, "PBEsol": 0.01, "LDA": 0.01, "HSE06": 0.01}, "about_the_edges": "Against the vacuum beside each face. The film's own edges are its last filled and first empty levels, wherever in the film they lie. The crystal's edges are those of the bulk, placed by the mean potential at the middle layers' cations, so they leave out surface states and confinement.", "the_film's_own_edges": {"r²SCAN+rVV10": {"top": {"ionisation_energy": 7.69, "electron_affinity": 3.48}, "bottom": {"ionisation_energy": 7.68, "electron_affinity": 3.47}, "gap": 4.21}, "one-shot HSE06": {"top": {"ionisation_energy": 8.47, "electron_affinity": 2.99}, "bottom": {"ionisation_energy": 8.46, "electron_affinity": 2.98}, "gap": 5.48}, "HSE06": {"top": {"ionisation_energy": 8.42, "electron_affinity": 3.06}, "bottom": {"ionisation_energy": 8.41, "electron_affinity": 3.05}, "gap": 5.36}}, "the_crystal's_edges": {"r²SCAN+rVV10": {"top": {"ionisation_energy": 8.28, "electron_affinity": 3.12}, "bottom": {"ionisation_energy": 8.28, "electron_affinity": 3.11}, "gap": 5.17}, "one-shot HSE06": {"top": {"ionisation_energy": 9.0, "electron_affinity": 2.65}, "bottom": {"ionisation_energy": 8.99, "electron_affinity": 2.64}, "gap": 6.35}, "HSE06": {"top": {"ionisation_energy": 9.02, "electron_affinity": 2.77}, "bottom": {"ionisation_energy": 9.01, "electron_affinity": 2.76}, "gap": 6.25}}}, "r²SCAN+rVV10_structure": {"about": "Coordinations are Hoppe's effective ones, with their weighted bond lengths. An anion's charge is Bader's, with its hydrogens'. A face's anions are those down to 1.2 Å under its outer layer of cations.", "space_group_within_0.05_A": "Pm", "its_cut_leaves_two_like_faces": true, "the_crystal": {"coordination": 6.8, "bond_A": 2.143, "bader_charge_e": 2.67, "anions": ["8 O on 4 cations at 2.21 Å, -1.33 e"]}, "layers_of_cations_from_the_top": {"coordination": [4.6, 5.8, 6.1, 5.8, 4.6], "bond_A": [2.041, 2.101, 2.116, 2.101, 2.041], "bader_charge_e": [2.59, 2.65, 2.66, 2.65, 2.59]}, "spacings_between_them_A": [2.624, 2.606, 2.606, 2.625], "their_changes_from_the_crystal's_percent": [1.8, 1.1, 1.1, 1.8], "each_face's_anions_and_any_foreign_ones_inside": {"top": ["2 O on 2 cations at 2.02 Å, -1.26 e", "2 O on 4 cations at 2.23 Å, -1.33 e"], "bottom": ["2 O on 2 cations at 2.02 Å, -1.26 e", "2 O on 4 cations at 2.24 Å, -1.33 e"]}, "cell_A": [[5.042, 0.0, 0.0], [0.0, 5.042, 0.0], [0.0, 0.0, 26.3]], "fractional_positions": {"O": "0.7581 0.2514 0.7346; 0.2580 0.7514 0.7346; 0.2584 0.2516 0.6635; 0.7583 0.7517 0.6635; 0.2580 0.7514 0.6359; 0.7583 0.2516 0.6359; 0.2565 0.2514 0.5615; 0.7565 0.7514 0.5615; 0.2565 0.7514 0.5378; 0.7565 0.2514 0.5378; 0.2580 0.2509 0.4622; 0.7581 0.7509 0.4622; 0.2589 0.7507 0.4385; 0.7589 0.2508 0.4385; 0.2659 0.2450 0.3642; 0.7658 0.7451 0.3642; 0.2680 0.7430 0.3365; 0.7680 0.2431 0.3365; 0.2677 0.2433 0.2654; 0.7677 0.7434 0.2654", "Hf": "0.5081 0.0014 0.6989; 0.0081 0.5014 0.6988; 0.0073 0.0005 0.5991; 0.5073 0.5005 0.5991; 0.5075 0.0002 0.5000; 0.0075 0.5002 0.5000; 0.0090 0.0021 0.4009; 0.5090 0.5021 0.4009; 0.5179 0.9932 0.3011; 0.0178 0.4932 0.3011"}}, "notes_on_the_results": {"doubts": ["Any faces with which it leaves its phase are passed over, so its faces needn't be those that it has at other thicknesses.", "No barrier towards the lower film was calculated, so this one may only rest on a shoulder on the way there."]}, "run_times": ["a crystal's r²SCAN+rVV10 relaxation in VASP, with steps from PET-MAD, 6 runs (12 atoms): 264 to 519 s each on 8 vCPUs (AMD EPYC).", "a search of the faces with the learned potential PET-MAD, 2 runs (30 atoms): 180 to 261 s each on 16 vCPUs (AMD EPYC, Intel Xeon).", "a film's r²SCAN+rVV10 relaxation in VASP, with steps from PET-MAD, 3 runs (30 atoms): 347 to 407 s each on 16 vCPUs (AMD EPYC, Intel Xeon).", "relaxations with the learned potential PET-MAD (30 atoms): 50 s on 8 vCPUs (AMD EPYC).", "a film's single points in VASP, in r²SCAN+rVV10, r²SCAN, PBEsol and the LDA, with Bader's charges by critic2 (30 atoms): 417 s on 16 vCPUs (AMD EPYC).", "a film's one-shot HSE06 single point in VASP, after one in r²SCAN+rVV10 (30 atoms): 507 s on 16 vCPUs (Intel Xeon).", "a film's HSE06 single point in VASP, after one in r²SCAN+rVV10 (30 atoms): 2,061 s on 16 vCPUs (Intel Xeon).", "a crystal's single points in VASP, in r²SCAN+rVV10, r²SCAN, PBEsol and the LDA, with Bader's charges by critic2, 2 runs (12 atoms): 239 to 288 s each on 8 vCPUs (AMD EPYC).", "a crystal's one-shot HSE06 single point in VASP, after one in r²SCAN+rVV10, 3 runs (12 atoms): 135 to 173 s each on 8 vCPUs (AMD EPYC).", "a crystal's HSE06 single point in VASP, after one in r²SCAN+rVV10 (12 atoms): 555 s on 16 vCPUs (AMD EPYC).", "a crystal's HSE06 single point in VASP, after one in r²SCAN+rVV10, 2 runs (12 atoms): 583 to 947 s each on 32 vCPUs (AMD EPYC).", "a crystal's r²SCAN+rVV10 relaxation in VASP, with steps from PET-MAD, 3 runs (12 to 24 atoms): 415 to 482 s each on 16 vCPUs (AMD EPYC).", "a crystal's single points in VASP, in r²SCAN+rVV10, r²SCAN, PBEsol and the LDA, with Bader's charges by critic2 (12 atoms): 176 s on 16 vCPUs (AMD EPYC)."]}